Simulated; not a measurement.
{"formula": "Y2Te4O11", "space_group": "C2/c", "property": "electric field gradients and quadrupole couplings", "method": {"name": "r²SCAN", "program": "dft", "known_error": "In our tests on 74 crystals, 83 quadrupole couplings of various elements lay typically 10% from the measured ones, and within 25% four times in five, though small ones can be far off."}, "notes": ["The gradients are for atoms at rest. Vzz is the tensor's principal value of largest size. A coupling is the size of eQVzz/h, for the isotope's tabulated quadrupole moment Q (Stone, IAEA, INDC(NDS)-0833, 2021). A site's number counts its element's sites in the structure's order.", "Spin–orbit coupling is left out, which can move the gradients at and beside Te. In our tests it moved some heavy elements' by next to nothing, and Bi's in Bi₂Se₃ by over half.", "The remaining notes are on the crystal's structure and ground state.", "The gap in r²SCAN is typically 20 to 30% too narrow, by our tests."], "caution": "Some of these results are doubtful; see the notes after them.", "structure": {"cell": {"a": 12.41, "b": 5.129, "c": 16.137, "beta": 105.62}, "sites": [["Y", "8f", 0.1188, 0.2487, 0.0367], ["Te", "8f", 0.121, 0.2206, 0.6985], ["Te", "8f", 0.1287, 0.2194, 0.3744], ["O", "4e", 0, 0.652, 0.25], ["O", "8f", 0.0242, 0.0813, 0.5959], ["O", "8f", 0.0707, 0.3906, 0.4553], ["O", "8f", 0.1464, 0.4444, 0.1671], ["O", "8f", 0.2075, 0.0448, 0.9465], ["O", "8f", 0.2468, 0.0642, 0.6263]], "relaxed_in": "r²SCAN", "starting_structure": "a calculated one from the Materials Project"}, "values": {"sites": {"Y": {"Vzz_1e21_V_per_m2": 3.89, "asymmetry": 0.87}, "Te1": {"Vzz_1e21_V_per_m2": -50.2, "asymmetry": 0.47}, "Te2": {"Vzz_1e21_V_per_m2": -46.9, "asymmetry": 0.15}, "O1": {"Vzz_1e21_V_per_m2": 10.9, "asymmetry": 0.31, "Vzz_axis": "at 19° to its shortest bond (to Te)", "isotope": "17O", "quadrupole_coupling_size_MHz": 6.75, "highest_NQR_line_MHz": 1.99}, "O2": {"Vzz_1e21_V_per_m2": 10.9, "asymmetry": 0.1, "Vzz_axis": "towards a neighbouring Te", "isotope": "17O", "quadrupole_coupling_size_MHz": 6.77, "highest_NQR_line_MHz": 2.03}, "O3": {"Vzz_1e21_V_per_m2": 11.9, "asymmetry": 0.2, "Vzz_axis": "towards a neighbouring Te", "isotope": "17O", "quadrupole_coupling_size_MHz": 7.37, "highest_NQR_line_MHz": 2.2}, "O4": {"Vzz_1e21_V_per_m2": 12.0, "asymmetry": 0.12, "Vzz_axis": "towards a neighbouring Te", "isotope": "17O", "quadrupole_coupling_size_MHz": 7.45, "highest_NQR_line_MHz": 2.23}, "O5": {"Vzz_1e21_V_per_m2": 11.2, "asymmetry": 0.22, "Vzz_axis": "towards a neighbouring Te", "isotope": "17O", "quadrupole_coupling_size_MHz": 6.95, "highest_NQR_line_MHz": 2.06}, "O6": {"Vzz_1e21_V_per_m2": 10.2, "asymmetry": 0.64, "Vzz_axis": "towards a neighbouring Te", "isotope": "17O", "quadrupole_coupling_size_MHz": 6.31, "highest_NQR_line_MHz": 1.77}}}, "ground_state": {"method": "r²SCAN", "program": "dft", "energy_above_hull_meV_per_atom": 0, "magnetic_order": "none"}, "notes_on_the_results": {"notes": ["By Löwdin's projections, O3's p orbital along the axis of Vzz holds 1.46 electrons, and the two across it 1.79 each on average; O4's p orbital along the axis of Vzz holds 1.46 electrons, and the two across it 1.80 each on average; O5's p orbital along the axis of Vzz holds 1.47 electrons, and the two across it 1.79 each on average. These counts move charge from anions to cations, so they compare only between sites with like neighbours, and to about 0.03 electron. In our tests such counts followed large changes of a gradient, but not always those of about 10%.", "Where the asymmetry is near 1, Vzz's sign and axis say little."]}, "run_times": {"this_property": ["r²SCAN single point with electric field gradients (34 atoms, 108 k-points): 19 s on 16 vCPUs (AMD EPYC).", "r²SCAN single point (34 atoms, 108 k-points): 32 s on 16 vCPUs (AMD EPYC).", "Together these used 14 vCPU-minutes."]}}